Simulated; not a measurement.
{"formula": "MgCdSn2As4", "space_group": "I-4", "property": "infrared spectrum", "method": {"name": "r²SCAN+rVV10, from the harmonic vibrations at Γ and the Born charges, with the response to a field in r²SCAN", "program": "dft", "known_error": "In our tests of r²SCAN on 200 measured infrared and Raman lines of 41 crystals, half of the frequencies were within 1.6% and nine in ten within 7%, soft ones worst, but no intensity was compared with a measurement."}, "notes": ["By symmetry, the optical modes are 3A, seen in Raman spectra alone; and 6B + 6E, seen in both Raman and infrared spectra.", "The lines are at their harmonic, transverse frequencies. Stability away from Γ wasn't calculated. Only some are described one by one, mostly the strongest. Intensities are areas, averaged over directions and for a mole of the formula as it's written. A relative one has the largest as 100. Brackets give the direction of the field that is absorbed. Only the main shares of the kinetic energy are given. A line with no motion named may still stretch bonds.", "The values leave out spin–orbit coupling."], "caution": "The crystal's structure or ground state is in some doubt; see the notes after the results.", "values": {"infrared_active_lines": 12, "strongest_line_cm-1": 286, "its_intensity_km_per_mol": 557, "total_intensity_km_per_mol": 1645, "highest_polar_longitudinal_frequency_cm-1": 299, "lines": [{"frequency_cm-1": 52, "symmetry": "E (⊥ c)", "relative_intensity": 0, "raman_active": true, "kinetic_energy": "As 40%, Cd 33%, Sn 22%"}, {"frequency_cm-1": 162, "symmetry": "E (⊥ c)", "relative_intensity": 13, "raman_active": true, "kinetic_energy": "Cd 35%, As 34%, Sn 23%"}, {"frequency_cm-1": 177, "symmetry": "B (∥ c)", "relative_intensity": 14, "raman_active": true, "kinetic_energy": "Sn 36%, As 31%, Cd 30%"}, {"frequency_cm-1": 214, "symmetry": "E (⊥ c)", "relative_intensity": 47, "raman_active": true, "kinetic_energy": "As 54%, Sn 38%", "motion": "stretches Sn–As"}, {"frequency_cm-1": 216, "symmetry": "B (∥ c)", "relative_intensity": 22, "raman_active": true, "kinetic_energy": "As 62%, Sn 32%", "motion": "stretches Sn–As"}, {"frequency_cm-1": 225, "symmetry": "E (⊥ c)", "relative_intensity": 44, "raman_active": true, "kinetic_energy": "As 64%, Sn 36%", "motion": "stretches Sn–As"}, {"frequency_cm-1": 230, "symmetry": "B (∥ c)", "relative_intensity": 21, "raman_active": true, "kinetic_energy": "As 69%, Sn 30%", "motion": "stretches Sn–As"}, {"frequency_cm-1": 286, "symmetry": "E (⊥ c)", "relative_intensity": 100, "raman_active": true, "kinetic_energy": "Mg 75%, As 24%", "motion": "stretches Mg–As"}, {"frequency_cm-1": 293, "symmetry": "B (∥ c)", "relative_intensity": 32, "raman_active": true, "kinetic_energy": "Mg 73%, As 27%", "motion": "stretches Mg–As"}], "all_absorbing_lines_cm-1": [52, 62, 83, 91, 162, 177, 214, 216, 225, 230, 286, 293], "their_relative_intensities": [1, 0, 1, 1, 13, 14, 47, 22, 44, 21, 100, 32]}, "structure": {"cell": {"a": 6.095, "c": 11.903}, "sites": [["Mg", "2a", 0, 0, 0], ["Cd", "2c", 0, 0.5, 0.25], ["Sn", "2b", 0, 0, 0.5], ["Sn", "2d", 0, 0.5, 0.75], ["As", "8g", 0.2469, 0.252, 0.8765]], "relaxed_in": "r²SCAN+rVV10", "starting_structure": "a calculated one from the Open Quantum Materials Database"}, "ground_state": {"method": "r²SCAN+rVV10", "program": "dft", "energy_above_hull_meV_per_atom": 0, "magnetic_order": "none"}, "notes_on_the_results": {"notes": ["The Born charges, as means over directions and each element's atoms, are 1.84 for Mg, 2.16 for Cd, 2.49 for Sn and −2.24 for As.", "The remaining notes are on the crystal's structure and ground state.", "At its size, the gap in r²SCAN+rVV10 is typically 20 to 40% too narrow, by our tests, and can be under half the real one."]}, "run_times": {"this_property": ["r²SCAN+rVV10 finite-difference Γ-point phonons with their ground state (8 atoms, 200 k-points): 6.2 min on 16 vCPUs (Intel Xeon).", "r²SCAN DFPT permittivity and Born charges with their ground state (8 atoms, 200 k-points, 5,280-point k-mesh for the field's response in a reduced basis): 79 min on 32 vCPUs (Intel Xeon).", "Together these used 44 vCPU-hours."]}}